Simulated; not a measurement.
{"formula": "MgO", "space_group": "Ibam", "property": "refractive index and optical absorption", "method": {"name": "r²SCAN by independent particles, moved to HSE06's gap, without excitons, local fields, phonons or spin–orbit coupling", "program": "dft", "known_error": "In our tests on 54 crystals with direct gaps over 1.2 eV, it missed the refractive index measured below the gap by 3% on average, while Abbe numbers were about a quarter too high, and absorption near the edge was often only half the measured."}, "notes": ["The onsets rest on HSE06's gap, which is too narrow in such oxides, and leave out excitons, which lower a real edge and so take back some of that error: little of it in MgO, and more than all of it in cubic Li₂O.", "The remaining notes are on the crystal's structure and ground state.", "The gap in r²SCAN is typically 20 to 30% too narrow, by our tests."], "structure": {"cell": {"a": 6.083, "b": 21.391, "c": 4.168}, "sites": [["Mg", "8j", 0.165, 0.1282, 0], ["Mg", "8j", 0.1657, 0.2906, 0], ["Mg", "8j", 0.1671, 0.4524, 0], ["O", "8j", 0.1656, 0.8717, 0], ["O", "8j", 0.1658, 0.7094, 0], ["O", "8j", 0.1713, 0.5475, 0]], "relaxed_in": "r²SCAN", "starting_structure": "a calculated one from the Alexandria database"}, "values": {"refractive_index_at_long_wavelengths": 1.63, "electronic_permittivity": 2.65, "refractive_index_at_589_nm": 1.65, "refractive_index_at_589_nm_by_polarisation": {"along a": 1.66, "along b": 1.65, "along c": 1.64}, "birefringence_at_long_wavelengths": 0.02, "birefringence_at_589_nm": 0.021, "abbe_number": 47, "onset_of_direct_absorption_at_1_per_μm_eV": 4.9, "onset_above_band_gap_eV": 0.07, "onset_of_direct_absorption_at_10_per_μm_eV": 5.89, "direct_absorption_at_589_nm_per_μm": 0, "efficiency_of_an_ideal_solar_cell_0.5_μm_thick_by_direct_absorption_percent": 0.0}, "measured": ["Measured on MgO (Fm-3m): electronic permittivity 2.95 (square of refractive index).", "Measured on MgO (rocksalt, Fm-3m): electronic permittivity 2.94.", "Measured on MgO (Fm-3m): electronic permittivity 2.944 (single crystal, 300 K).", "Measured on MgO (Fm-3m): refractive index 1.71 (infrared, 1-5 um).", "Measured on MgO (Fm-3m): refractive index 1.736 (mean index).", "Measured on MgO (Fm-3m): refractive index 1.7 (at 2200 nm, 298 K).", "Measured on MgO (Fm-3m): refractive index 1.71 (at about 1-5 um).", "Measured on MgO (fcc, Fm-3m): refractive index 1.736 (at 589 nm).", "Measured on MgO (Fm-3m): refractive index 1.74 (at 589 nm)."], "ground_state": {"method": "r²SCAN", "program": "dft", "energy_above_hull_meV_per_atom": 91, "magnetic_order": "none"}, "notes_on_the_results": {"notes": ["Every transition is moved up by 0.99 eV, which makes the least direct gap 4.82 eV, as in HSE06. That is also its band gap.", "The transition across r²SCAN's least direct gap, at Γ, is allowed: its Kane energy 2|p|²/m is 1.88 eV, as a mean over polarisations (0.00 along a, 0.00 along b and 5.7 along c).", "Some polarisation reaches 1 per μm at 4.83 eV, and at 5.42 eV all of them do, a spread of 0.59 eV. By axis, it is first reached at 5.39 eV along a, 5.42 eV along b and 4.83 eV along c.", "Up to 12 eV, the mean ε₂, smoothed by 0.1 eV, has peaks of 2.4 at 9.9 eV and 2.7 at 10.8 eV.", "The remaining notes are on the crystal's structure and ground state.", "The crystal lies 91 meV per atom above another structure of this formula, a measured one (COD 9006768) in space group Fm-3m."]}, "run_times": {"this_property": ["HSE06 single point with band energies (24 atoms, 25 k-points, bands at 4 k-points): 20 s on 16 vCPUs (Intel Xeon).", "r²SCAN single point with independent-particle optics (24 atoms, 64 k-points, 159 bands, k·p interpolation between the k-points): 99 s on 4 vCPUs (AMD EPYC).", "r²SCAN single point with independent-particle optics (24 atoms, 64 k-points, 1 k-point for the optics, 39 empty bands): 22 s on 4 vCPUs (AMD EPYC).", "Together these used 13 vCPU-minutes."]}}